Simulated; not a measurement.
{"formula": "Cu3ZnCr8Se16", "space_group": "R3m", "property": "lattice thermal conductivity", "of": {"temperature_K": 600}, "method": {"name": "the phonons' Boltzmann equation with three-phonon, four-phonon and isotope scattering but none by electrons or spins, and wave-like tunnelling between branches, on forces from r²SCAN", "program": "The DFT code, phono3py 4.13 and FourPhonon 1.3, with our own scripts for the force constants", "known_error": "In our test on six metals, against the lattice's part in published calculations that have the electrons' scattering, three came within 15% and three were about 2 to 4 times too high, and four carbides and nitrides that we checked for their high values were 4 to 9 times too high."}, "notes": ["The crystal is taken as perfectly ordered, and any mixing of its elements on one kind of site, as in a solid solution, would usually lower the conductivity, and greatly if their masses differ widely.", "The conductivity is a mean over directions, for the perfect lattice as it is at 0 K, whether or not that survives to this temperature.", "The force constants were fitted to the forces in 50 randomly displaced supercells, without the long-range forces of Born charges, which need a gap.", "The forces are those of the ferromagnetic state that was calculated, at 0 K. Heat that the spins carry is left out, and so is their scattering of phonons. That scattering would lower the lattice's part, above all where the spins are disordered.", "In r²SCAN the crystal has no gap, or one of under 0.1 eV. Heat that electrons carry, which is most of a good metal's, is left out, and so is their scattering of phonons. In our test, InAs, InSb and black phosphorus, whose calculated gaps are under 0.1 eV, came within 13% of their measured conductivities. Cu, TiC and θ-TaN came within 15% of the lattice's part in published calculations that have that scattering, but W was 4 times as high. Al was about 2 to 3.5 times as high as published even without it. TiN, HfN, TaC and NbC, which were checked for their high values, were 4 to 9 times as high as published lattice parts.", "The strongest bonds set the cubic forces' share, which says little of a loosely held atom.", "The carriers' medians are weighted by the heat that each mode carries, and that of the free path needn't be the product of the other two. These medians follow whichever modes still carry the heat, so more scattering can raise them.", "Branches are counted from the lowest at each wavevector.", "The phonons' mesh has 225 wavevectors, and a listed mode's share of the heat is that of all its equivalent wavevectors together. The modes nearest Γ also stand for the longer waves that the mesh misses, so their shares, and those of the lowest frequencies, depend on the mesh.", "Tunnelling between branches is in the conductivity, and is left out of the shares of the heat and of the medians.", "But for a few atoms, the crystal's cell is nearly 2 copies of a smaller one.", "The smaller cell's bands and phonon branches are folded into this one's zone, so a gap may be direct, or a state or mode lie at Γ, only by that folding.", "An element's sites are numbered in the order in which the structure lists them.", "The heat capacity and the diffusivity too are the vibrations' alone.", "The supercells' electrons are smeared by 0.2 eV, which weakens any anomaly that comes from the Fermi surface.", "Wavevectors q are in the reciprocal axes of the conventional cell.", "The remaining notes are on the crystal's structure and ground state.", "Without a U, r²SCAN can turn an insulating sulfide or selenide with moments into a metal, as r²SCAN did GaV₄S₈ in our tests, though most such metals had no gap in HSE06 either.", "r²SCAN can give a metal moments that are too large, or that the real one lacks, and can choose the wrong order."], "caution": "Some of these results are doubtful; see the notes after them.", "structure": {"cell": {"a": 7.37, "c": 36.041}, "sites": [["Cu", "3a", 0, 0, 0], ["Cu", "3a", 0, 0, 0.1249], ["Cu", "3a", 0, 0, 0.5], ["Zn", "3a", 0, 0, 0.6249], ["Cr", "3a", 0, 0, 0.3134], ["Cr", "3a", 0, 0, 0.8121], ["Cr", "9b", 0.1654, 0.8346, 0.8949], ["Cr", "9b", 0.1657, 0.8343, 0.3964], ["Se", "3a", 0, 0, 0.1907], ["Se", "3a", 0, 0, 0.4341], ["Se", "3a", 0, 0, 0.6924], ["Se", "3a", 0, 0, 0.9336], ["Se", "9b", 0.1542, 0.8458, 0.269], ["Se", "9b", 0.1574, 0.8426, 0.7696], ["Se", "9b", 0.1762, 0.8238, 0.0223], ["Se", "9b", 0.1763, 0.8237, 0.5215]], "relaxed_in": "r²SCAN", "starting_structure": "a calculated one from the Materials Project"}, "values": {"conductivity_W_per_m_K": 4.9, "conductivity_by_axis_W_per_m_K": {"a": 4.8, "b": 4.8, "c": 5.1}, "isotopically_pure_conductivity_W_per_m_K": 4.9, "conductivity_in_100_nm_grains_W_per_m_K": 3.2, "frequency_below_which_heat_is_carried_in_100_nm_grains_cm-1": {"50%": 55, "90%": 117}, "percent_of_heat_by_the_lowest_three_branches_in_100_nm_grains": 53, "lattice_thermal_diffusivity_mm2_per_s": 2.4, "isochoric_heat_capacity_MJ_per_m3_K": 2.02, "heat_carriers": {"median_free_path_nm": 44, "median_speed_km_per_s": 2.3, "median_lifetime_ps": 15, "percent_of_heat_capacity_that_carries_half_the_heat": 0.97}, "frequency_below_which_heat_is_carried_cm-1": {"50%": 48, "90%": 96}, "percent_of_heat_by_frequency_cm-1": {"0 to 20": 8, "20 to 40": 30, "40 to 60": 31, "60 to 80": 16, "80 to 100": 6, "100 to 120": 4, "120 to 140": 3, "over 140": 3}, "percent_of_heat_by_branch": {"1": 22, "2": 26, "3": 17, "4": 9, "5": 6, "6": 3, "7 to 84": 16}, "modes_that_carry_the_most_heat": [{"branch": 3, "at": "q = (0, 0, 1/3)", "equivalent_wavevectors": 2, "frequency_cm-1": 14, "speed_km_per_s": 4.7, "lifetime_ps": 200, "percent_of_heat": 2.9}, {"branch": 3, "at": "q = (1/5, 0, 0)", "equivalent_wavevectors": 6, "frequency_cm-1": 48, "speed_km_per_s": 4.4, "lifetime_ps": 15, "percent_of_heat": 2.9}, {"branch": 1, "at": "q = (1/5, 0, 1/3)", "equivalent_wavevectors": 6, "frequency_cm-1": 26, "speed_km_per_s": 2.3, "lifetime_ps": 62, "percent_of_heat": 2.8}, {"branch": 2, "at": "q = (1/5, 0, 0)", "equivalent_wavevectors": 6, "frequency_cm-1": 24, "speed_km_per_s": 2.2, "lifetime_ps": 54, "percent_of_heat": 2.6}, {"branch": 2, "at": "q = (1/5, 0, 2/3)", "equivalent_wavevectors": 6, "frequency_cm-1": 29, "speed_km_per_s": 2.3, "lifetime_ps": 66, "percent_of_heat": 2.5}, {"branch": 1, "at": "q = (1/5, 0, 2/3)", "equivalent_wavevectors": 6, "frequency_cm-1": 29, "speed_km_per_s": 2.3, "lifetime_ps": 67, "percent_of_heat": 2.5}, {"branch": 3, "at": "q = (0, 1/5, 1/3)", "equivalent_wavevectors": 6, "frequency_cm-1": 50, "speed_km_per_s": 4.5, "lifetime_ps": 13, "percent_of_heat": 2.4}, {"branch": 2, "at": "q = (1/5, 0, 1/3)", "equivalent_wavevectors": 6, "frequency_cm-1": 26, "speed_km_per_s": 2.4, "lifetime_ps": 48, "percent_of_heat": 2.4}], "heat_capacity_weighted_anharmonic_linewidth_percent_of_frequency": 1.7, "cubic_forces_at_classical_thermal_displacements_percent_of_harmonic": 27, "four_phonon_percent_of_heat_carrying_phonons_scattering": 12, "tunnelling_percent_of_conductivity": 7}, "ground_state": {"method": "r²SCAN", "program": "dft", "energy_above_hull_meV_per_atom": 3, "magnetic_order": "ferromagnetic"}, "notes_on_the_results": {"notes": ["Its phonons live so long that scattering by electrons, which is left out, may well dominate. So the conductivity may be several times too high, and fall too fast with temperature.", "The conductivity would be 13% higher without four-phonon scattering, and 1% lower in the relaxation-time approximation.", "Our own correction for the longest sound waves, which phono3py's mesh samples poorly, gives 4% of the conductivity.", "The grains' walls are taken to scatter every phonon. The conductivity in grains includes 0.32 W/(m K) of tunnelling, which was calculated again with the walls' scattering added to the modes' widths.", "Tunnelling isn't calculated again for the mean values without four-phonon scattering and with one isotope of each element, but is held at 0.32 W/(m K).", "By the fitted force constants, the lowest optical mode at Γ is 53 cm⁻¹, moving the atoms mostly perpendicular to c, with 69% of its kinetic energy on Se (11% on Se6 and 11% on Se5) and 23% on Cr (12% on Cr4 and 11% on Cr3); and the lowest mode of the waves that double the cell, at q = (0, 0, 3/2), is 31 cm⁻¹, moving the atoms mostly perpendicular to c, with 66% of its kinetic energy on Se (18% on Se7 and 17% on Se5) and 21% on Cr. Under 40 cm⁻¹ the fit can be off by tens of cm⁻¹, and can hide a weak instability. A mode can be low because its atoms are heavy, so these shares needn't show which atom is held most loosely.", "A separate calculation of its harmonic spectrum, by frozen waves, found no imaginary mode at its own wavevectors.", "The remaining notes are on the crystal's structure and ground state.", "The ground state's Fermi level lies about 0.5 eV below a gap of about 0.5 eV, with 3 holes between them for every 28 atoms."]}, "run_times": {"this_property": ["Drawing of randomly displaced supercells: 2 s on 4 vCPUs (Intel Xeon).", "r²SCAN single point, 54 runs (spin-polarised): from 72 s (84 atoms, 16 k-points) to 15 min (140 atoms, 16 k-points) on 16 vCPUs, summing to 4.5 h.", "phono3py and FourPhonon, phonon Boltzmann transport with three-phonon scattering and randomly sampled four-phonon processes, after a fit of force constants to given forces (28 atoms, 225 three-phonon q-points): 7.0 min on 16 vCPUs (Intel Xeon).", "Together these used 74 vCPU-hours."]}}